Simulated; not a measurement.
{"formula": "Pt6AgSb", "space_group": "Fm-3m", "property": "relaxed structure and formation energy", "method": {"name": "r²SCAN", "program": "our DFT code", "known_error": "On alloys and other crystals with few anions or none in our tests, it missed measured formation enthalpies by 0.05 eV per atom and volumes by 1.5% on average. Its competing phases and elements may have used any of our builds. Put on one zero, their energies agreed within 0.13 meV per atom in nine of ten, but about one magnetic run in fifty ended in another state."}, "notes": ["A learned potential took the relaxation's first steps, and DFT finished it. No distortion of lower symmetry was looked for, except any that an order of spins or orbitals brings, so the crystal may be unstable against one.", "The values with spin–orbit coupling rest on a further run, with no atom moved. All the others leave it out. In our tests on six compounds, our DFT code and VASP differed by 0.01 eV per atom on average in the coupling's effect on the formation energy.", "The hull is built from a list of measured and predicted phases of these elements, in the same method. Most of those were relaxed by a learned potential and then loosely by DFT, which in a few left the potential's cell as it was.", "In our tests the cohesive energies of 22 transition metals missed by 0.4 eV per atom on average, and a compound carries its elements' errors in proportion.", "The states at the Fermi level are averaged over about 0.1 eV.", "The formation energy is relative to fcc Pt, fcc Ag and rhombohedral Sb.", "Our list of phases has no other structure of this formula, so none was compared."], "values": {"formation_energy_eV_per_atom": -0.12, "energy_above_hull_meV_per_atom": 32, "cohesive_energy_eV_per_atom": 5.06, "band_gap_eV": 0.0, "states_at_fermi_level_per_eV_per_atom": 0.64, "unenhanced_sommerfeld_coefficient_mJ_per_K2_per_mol_of_atoms": 1.51, "density_g_per_cm3": 18.09, "volume_Å3_per_atom": 16.06, "magnetic_order": "none", "formation_energy_with_spin_orbit_eV_per_atom": -0.093, "band_gap_with_spin_orbit_eV": 0.0, "states_at_fermi_level_with_spin_orbit_per_eV_per_atom": 0.67, "dimensions_of_bonding": 3, "is_polar": false, "nearest_neighbours_Å": {"Pt–Ag": 2.83, "Pt–Sb": 2.83}, "neighbours": {"Pt": "2 Ag at 2.83 Å, 8 Pt at 2.83 Å and 2 Sb at 2.83 Å [cuboctahedron]", "Ag": "12 Pt at 2.83 Å [cuboctahedron]", "Sb": "12 Pt at 2.83 Å [cuboctahedron]"}, "lowest_mixture_of_other_formulas": [{"formula": "Pt5Sb2", "space_group": "Cmcm", "share_of_atoms": 0.438, "formation_energy_eV_per_atom": -0.302, "structure_is_by_analogy": true}, {"formula": "Pt", "share_of_atoms": 0.312}, {"formula": "PtAg", "space_group": "R-3m", "share_of_atoms": 0.25, "formation_energy_eV_per_atom": -0.082, "structure_is_from": "the Materials Project"}], "energy_above_that_mixture_meV_per_atom": 32}, "structure": {"cell": {"a": 8.011}, "sites": [["Pt", "24d", 0, 0.25, 0.25], ["Ag", "4a", 0, 0, 0], ["Sb", "4b", 0.5, 0.5, 0.5]], "relaxed_in": "r²SCAN", "before_relaxation": {"source": "a calculated one, made by putting other elements into a structure from the Materials Project or the Crystallography Open Database and relaxing it with the learned potential PET-OMat", "space_group": "Fm-3m", "cell": {"a": 8.064}, "sites": [["Pt", "24d", 0, 0.25, 0.25], ["Ag", "4a", 0, 0, 0], ["Sb", "4b", 0.5, 0.5, 0.5]]}}, "notes_on_the_results": {"notes": ["No lower state came from starting with parallel or opposed spins."]}, "run_times": {"relaxation_and_ground_state": ["The learned potential PET-MAD, first guess at the structure, which DFT may not use (8 atoms): 13 s on 4 vCPUs (AMD EPYC).", "Our DFT code, r²SCAN single point, 9 runs (8 atoms): from 5 s to 21 s (both of those: 7×7×7 k-mesh, spin-polarised, light settings) on 4 vCPUs, summing to 89 s.", "Our DFT code, r²SCAN single point, 3 runs (16 atoms, 216 k-points, spin-polarised, light settings): 14 to 21 s each on 16 vCPUs, summing to 50 s.", "Our DFT code, r²SCAN relaxation (8 atoms, 7×7×7 k-mesh, 4 steps): 13 s on 4 vCPUs (Intel Xeon Platinum 8488C).", "Our DFT code, r²SCAN single point with band energies (8 atoms, 7×7×7 k-mesh, bands at 72 k-points): 17 s on 4 vCPUs (Intel Xeon Platinum 8259CL).", "Our DFT code, r²SCAN single point with density of states (8 atoms, 5×5×5 k-mesh, 10×10×10 k-mesh for the density of states): 12 s on 4 vCPUs (Intel Xeon Platinum 8488C).", "Our DFT code, r²SCAN+SOC single point with density of states (8 atoms, 5×5×5 k-mesh, 10×10×10 k-mesh for the density of states): 35 s on 4 vCPUs (Intel Xeon Platinum 8124M).", "Together these used 25 vCPU-minutes."]}}